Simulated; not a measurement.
{"material": "amorphous Ge₀.₇Al₀.₃O₁.₈₅ on 4H-SiC", "family": "amorphous insulators on GaN and silicon carbide", "design": {"channel": "4H-SiC", "host": "Ge", "guest": "Al", "share": 0.3, "nitrogen": 0}, "what": "one periodic stack of amorphous Ge₀.₇Al₀.₃O₁.₈₅ and 4H-SiC(0001), with two interfaces", "formula": "Al12C120Ge28H24O86Si120", "method": "Quenched from the melt with the learned potential PET-MAD, and partly relaxed in r²SCAN with the channel's inner planes held. The barriers use this stack's line-up, HSE06 edges for the channel, and dielectric-dependent PBE0 edges for the vibrating glass. The channel is two mirrored halves, whose backs are capped with hydrogen and face each other across a gap.", "check_against_measurements": {"summary": "Barriers for holes were compared with 18 photoemission values from three groups, mostly of simple oxides on GaN. A change of insulator within one group's values was 0.63 eV off, against 1.03 eV for predicting no change, but among the metal oxides alone it was hardly better than predicting no change. Barriers for electrons failed the same check (1.6 eV off, no better than no change), and oxynitrides, the interface's own dipole and the other properties are unchecked.", "properties": {"barrier for holes": {"bar": "missed, with an error in a change of 0.63 eV, where 0.5 was allowed and predicting no change gives 1.03", "least_change_taken_as_resolved": "0.65 eV"}}, "failed": {"barrier for electrons": "an error in a change of 1.63 eV, against a bar of 0.50 and 1.60 for predicting no change"}}, "known_limit": "Against 12 measured cases on GaN and SiC, ten of this method's conduction edges were within about 0.8 eV, as often high as low. MgO's was about 3 eV too low, and that of an oxide of Al and Ti 1.5 eV too high. So a change in the barrier for electrons between insulators was no better than predicting none.", "caveats": ["By our own rule, a cell is partly crystallised if its cations' strongest Bragg peak is over half a perfect crystal's. Glassy ones have 0.15 to 0.4 of it, and some lie between.", "The hybrid's gaps of these glasses can miss those of real films by about 2 eV either way. Silica's is 9.9 eV against a measured 8.9 (Afanas'ev and Stesmans, 2000), and MgO's barriers on GaN are 2.3 eV for holes and 0.1 for electrons, against a measured 1.2 and 2.8 (Supardan and colleagues, 2019)."], "quench_ps": 14.4, "partly_crystallised": false, "strongest_bragg_peak_of_the_cations": 0.236, "barriers_ev": {"electrons": -0.173, "holes": 3.795}, "r2scan_gap_at_one_k_point_ev": 0.655, "largest_force_left_ev_angstrom": 0.346, "structure_from_learned_potential": {"lattice_angstrom": [[9.228, 5.328, 0.0], [-9.228, 5.328, 0.0], [0.0, 0.0, 49.319]], "sites_fractional": [["Si", 0.9961, 0.5005, 0.555], ["Si", 0.1684, 0.8343, 0.5558], ["Si", 0.0001, 0.0026, 0.5548], ["Si", 0.1574, 0.3293, 0.5564], ["Si", 0.3317, 0.6669, 0.557], ["Si", 0.3325, 0.1711, 0.5542], ["Si", 0.4986, 0.506, 0.5574], ["Si", 0.6719, 0.8404, 0.5584], ["Si", 0.4954, 0.0054, 0.5567], ["Si", 0.6676, 0.3356, 0.5532], ["Si", 0.8342, 0.6706, 0.5548], ["Si", 0.8291, 0.1674, 0.5521], ["C", 0.166, 0.666, 0.5433], ["C", 0.3318, 0.0029, 0.5424], ["C", 0.1654, 0.1693, 0.5424], ["C", 0.3286, 0.4983, 0.5443], ["C", 0.5005, 0.8371, 0.5453], ["C", 0.5008, 0.3398, 0.5431], ["C", 0.6658, 0.671, 0.5439], ["C", 0.8328, 0.0009, 0.5421], ["C", 0.6619, 0.166, 0.5416], ["C", 0.8331, 0.5038, 0.5418], ["C", 0.0018, 0.8363, 0.543], ["C", 0.9978, 0.3355, 0.5418], ["Si", 0.1668, 0.6664, 0.5049], ["Si", 0.3331, 0.0002, 0.5045], ["Si", 0.1663, 0.1672, 0.5044], ["Si", 0.3322, 0.4994, 0.5053], ["Si", 0.5004, 0.8342, 0.5058], ["Si", 0.5001, 0.3352, 0.5047], ["Si", 0.6661, 0.6676, 0.5052], ["Si", 0.8327, 0.9991, 0.5043], ["Si", 0.6651, 0.1657, 0.5039], ["Si", 0.8335, 0.5008, 0.5041], ["Si", 0.0006, 0.8341, 0.5047], ["Si", 0.0004, 0.3342, 0.5041], ["C", 0.1667, 0.5, 0.4919], ["C", 0.3333, 0.8333, 0.4919], ["C", 0.1667, 1.0, 0.4919], ["C", 0.3333, 0.3333, 0.4919], ["C", 0.5, 0.6667, 0.4919], ["C", 0.5, 0.1667, 0.4919], ["C", 0.6667, 0.5, 0.4919], ["C", 0.8333, 0.8333, 0.4919], ["C", 0.6667, 1.0, 0.4919], ["C", 0.8333, 0.3333, 0.4919], ["C", 0.0, 0.6667, 0.4919], ["C", 0.0, 0.1667, 0.4919], ["Si", 0.1667, 0.5, 0.4535], ["Si", 0.3333, 0.8333, 0.4535], ["Si", 0.1667, 1.0, 0.4535], ["Si", 0.3333, 0.3333, 0.4535], ["Si", 0.5, 0.6667, 0.4535], ["Si", 0.5, 0.1667, 0.4535], ["Si", 0.6667, 0.5, 0.4535], ["Si", 0.8333, 0.8333, 0.4535], ["Si", 0.6667, 1.0, 0.4535], ["Si", 0.8333, 0.3333, 0.4535], ["Si", 0.0, 0.6667, 0.4535], ["Si", 0.0, 0.1667, 0.4535], ["C", 0.1667, 0.6667, 0.4408], ["C", 0.3333, 0.0, 0.4408], ["C", 0.1667, 0.1667, 0.4408], ["C", 0.3333, 0.5, 0.4408], ["C", 0.5, 0.8333, 0.4408], ["C", 0.5, 0.3333, 0.4408], ["C", 0.6667, 0.6667, 0.4408], ["C", 0.8333, 0.0, 0.4408], ["C", 0.6667, 0.1667, 0.4408], ["C", 0.8333, 0.5, 0.4408], ["C", 0.0, 0.8333, 0.4408], ["C", 0.0, 0.3333, 0.4408], ["Si", 0.1667, 0.6667, 0.4025], ["Si", 0.3333, 0.0, 0.4025], ["Si", 0.1667, 0.1667, 0.4025], ["Si", 0.3333, 0.5, 0.4025], ["Si", 0.5, 0.8333, 0.4025], ["Si", 0.5, 0.3333, 0.4025], ["Si", 0.6667, 0.6667, 0.4025], ["Si", 0.8333, 0.0, 0.4025], ["Si", 0.6667, 0.1667, 0.4025], ["Si", 0.8333, 0.5, 0.4025], ["Si", 0.0, 0.8333, 0.4025], ["Si", 0.0, 0.3333, 0.4025], ["C", 1.0, 0.5, 0.3898], ["C", 0.1667, 0.8333, 0.3898], ["C", 0.0, 0.0, 0.3898], ["C", 0.1667, 0.3333, 0.3898], ["C", 0.3333, 0.6667, 0.3898], ["C", 0.3333, 0.1667, 0.3898], ["C", 0.5, 0.5, 0.3898], ["C", 0.6667, 0.8333, 0.3898], ["C", 0.5, 1.0, 0.3898], ["C", 0.6667, 0.3333, 0.3898], ["C", 0.8333, 0.6667, 0.3898], ["C", 0.8333, 0.1667, 0.3898], ["Si", 1.0, 0.5, 0.3514], ["Si", 0.1667, 0.8333, 0.3514], ["Si", 0.0, 0.0, 0.3514], ["Si", 0.1667, 0.3333, 0.3514], ["Si", 0.3333, 0.6667, 0.3514], ["Si", 0.3333, 0.1667, 0.3514], ["Si", 0.5, 0.5, 0.3514], ["Si", 0.6667, 0.8333, 0.3514], ["Si", 0.5, 1.0, 0.3514], ["Si", 0.6667, 0.3333, 0.3514], ["Si", 0.8333, 0.6667, 0.3514], ["Si", 0.8333, 0.1667, 0.3514], ["C", 0.1667, 0.6667, 0.3387], ["C", 0.3333, 0.0, 0.3387], ["C", 0.1667, 0.1667, 0.3387], ["C", 0.3333, 0.5, 0.3387], ["C", 0.5, 0.8333, 0.3387], ["C", 0.5, 0.3333, 0.3387], ["C", 0.6667, 0.6667, 0.3387], ["C", 0.8333, 0.0, 0.3387], ["C", 0.6667, 0.1667, 0.3387], ["C", 0.8333, 0.5, 0.3387], ["C", 0.0, 0.8333, 0.3387], ["C", 0.0, 0.3333, 0.3387], ["H", 0.1667, 0.6667, 0.317], ["H", 0.3333, 0.0, 0.317], ["H", 0.1667, 0.1667, 0.317], ["H", 0.3333, 0.5, 0.317], ["H", 0.5, 0.8333, 0.317], ["H", 0.5, 0.3333, 0.317], ["H", 0.6667, 0.6667, 0.317], ["H", 0.8333, 0.0, 0.317], ["H", 0.6667, 0.1667, 0.317], ["H", 0.8333, 0.5, 0.317], ["H", 0.0, 0.8333, 0.317], ["H", 0.0, 0.3333, 0.317], ["Si", 0.0003, 0.5075, 0.9994], ["Si", 0.1685, 0.8359, 0.9988], ["Si", 0.0026, 0.0038, 0.9991], ["Si", 0.1682, 0.3362, 0.9991], ["Si", 0.3351, 0.6727, 0.9983], ["Si", 0.336, 0.1698, 0.0004], ["Si", 0.5022, 0.5065, 0.9983], ["Si", 0.6712, 0.8346, 0.9991], ["Si", 0.5004, 0.0017, 0.001], ["Si", 0.6703, 0.3389, 0.0006], ["Si", 0.8309, 0.6679, 0.0003], ["Si", 0.8333, 0.1685, 0.9986], ["C", 0.1687, 0.6705, 0.0127], ["C", 0.3345, 0.0026, 0.013], ["C", 0.1686, 0.1697, 0.0129], ["C", 0.3338, 0.5038, 0.0114], ["C", 0.5035, 0.8365, 0.0124], ["C", 0.5019, 0.3377, 0.0119], ["C", 0.6669, 0.6685, 0.0135], ["C", 0.8364, 0.0038, 0.012], ["C", 0.6669, 0.1695, 0.0127], ["C", 0.833, 0.5032, 0.0137], ["C", 0.0008, 0.8356, 0.0115], ["C", 0.0008, 0.3366, 0.0113], ["Si", 0.1672, 0.6673, 0.0506], ["Si", 0.3333, 0.0002, 0.051], ["Si", 0.1667, 0.1671, 0.0509], ["Si", 0.3334, 0.501, 0.0502], ["Si", 0.5005, 0.8335, 0.0506], ["Si", 0.5005, 0.3345, 0.0506], ["Si", 0.6664, 0.6667, 0.051], ["Si", 0.834, 0.0007, 0.0504], ["Si", 0.6668, 0.167, 0.051], ["Si", 0.8332, 0.5006, 0.0513], ["Si", 0.0001, 0.8337, 0.0504], ["Si", 0.0003, 0.3339, 0.0502], ["C", 0.1667, 0.5, 0.0637], ["C", 0.3333, 0.8333, 0.0637], ["C", 0.1667, 1.0, 0.0637], ["C", 0.3333, 0.3333, 0.0637], ["C", 0.5, 0.6667, 0.0637], ["C", 0.5, 0.1667, 0.0637], ["C", 0.6667, 0.5, 0.0637], ["C", 0.8333, 0.8333, 0.0637], ["C", 0.6667, 1.0, 0.0637], ["C", 0.8333, 0.3333, 0.0637], ["C", 0.0, 0.6667, 0.0637], ["C", 0.0, 0.1667, 0.0637], ["Si", 0.1667, 0.5, 0.1021], ["Si", 0.3333, 0.8333, 0.1021], ["Si", 0.1667, 1.0, 0.1021], ["Si", 0.3333, 0.3333, 0.1021], ["Si", 0.5, 0.6667, 0.1021], ["Si", 0.5, 0.1667, 0.1021], ["Si", 0.6667, 0.5, 0.1021], ["Si", 0.8333, 0.8333, 0.1021], ["Si", 0.6667, 1.0, 0.1021], ["Si", 0.8333, 0.3333, 0.1021], ["Si", 0.0, 0.6667, 0.1021], ["Si", 0.0, 0.1667, 0.1021], ["C", 0.1667, 0.6667, 0.1149], ["C", 0.3333, 0.0, 0.1149], ["C", 0.1667, 0.1667, 0.1149], ["C", 0.3333, 0.5, 0.1149], ["C", 0.5, 0.8333, 0.1149], ["C", 0.5, 0.3333, 0.1149], ["C", 0.6667, 0.6667, 0.1149], ["C", 0.8333, 0.0, 0.1149], ["C", 0.6667, 0.1667, 0.1149], ["C", 0.8333, 0.5, 0.1149], ["C", 0.0, 0.8333, 0.1149], ["C", 0.0, 0.3333, 0.1149], ["Si", 0.1667, 0.6667, 0.1532], ["Si", 0.3333, 0.0, 0.1532], ["Si", 0.1667, 0.1667, 0.1532], ["Si", 0.3333, 0.5, 0.1532], ["Si", 0.5, 0.8333, 0.1532], ["Si", 0.5, 0.3333, 0.1532], ["Si", 0.6667, 0.6667, 0.1532], ["Si", 0.8333, 0.0, 0.1532], ["Si", 0.6667, 0.1667, 0.1532], ["Si", 0.8333, 0.5, 0.1532], ["Si", 0.0, 0.8333, 0.1532], ["Si", 0.0, 0.3333, 0.1532], ["C", 1.0, 0.5, 0.1658], ["C", 0.1667, 0.8333, 0.1658], ["C", 0.0, 0.0, 0.1658], ["C", 0.1667, 0.3333, 0.1658], ["C", 0.3333, 0.6667, 0.1658], ["C", 0.3333, 0.1667, 0.1658], ["C", 0.5, 0.5, 0.1658], ["C", 0.6667, 0.8333, 0.1658], ["C", 0.5, 1.0, 0.1658], ["C", 0.6667, 0.3333, 0.1658], ["C", 0.8333, 0.6667, 0.1658], ["C", 0.8333, 0.1667, 0.1658], ["Si", 1.0, 0.5, 0.2042], ["Si", 0.1667, 0.8333, 0.2042], ["Si", 0.0, 0.0, 0.2042], ["Si", 0.1667, 0.3333, 0.2042], ["Si", 0.3333, 0.6667, 0.2042], ["Si", 0.3333, 0.1667, 0.2042], ["Si", 0.5, 0.5, 0.2042], ["Si", 0.6667, 0.8333, 0.2042], ["Si", 0.5, 1.0, 0.2042], ["Si", 0.6667, 0.3333, 0.2042], ["Si", 0.8333, 0.6667, 0.2042], ["Si", 0.8333, 0.1667, 0.2042], ["C", 0.1667, 0.6667, 0.217], ["C", 0.3333, 0.0, 0.217], ["C", 0.1667, 0.1667, 0.217], ["C", 0.3333, 0.5, 0.217], ["C", 0.5, 0.8333, 0.217], ["C", 0.5, 0.3333, 0.217], ["C", 0.6667, 0.6667, 0.217], ["C", 0.8333, 0.0, 0.217], ["C", 0.6667, 0.1667, 0.217], ["C", 0.8333, 0.5, 0.217], ["C", 0.0, 0.8333, 0.217], ["C", 0.0, 0.3333, 0.217], ["H", 0.1667, 0.6667, 0.2387], ["H", 0.3333, 0.0, 0.2387], ["H", 0.1667, 0.1667, 0.2387], ["H", 0.3333, 0.5, 0.2387], ["H", 0.5, 0.8333, 0.2387], ["H", 0.5, 0.3333, 0.2387], ["H", 0.6667, 0.6667, 0.2387], ["H", 0.8333, 0.0, 0.2387], ["H", 0.6667, 0.1667, 0.2387], ["H", 0.8333, 0.5, 0.2387], ["H", 0.0, 0.8333, 0.2387], ["H", 0.0, 0.3333, 0.2387], ["Ge", 0.3514, 0.4091, 0.6628], ["O", 0.5944, 0.0118, 0.654], ["Ge", 0.7441, 0.0789, 0.8638], ["O", 0.6386, 0.1765, 0.9187], ["O", 0.3162, 0.7918, 0.6449], ["O", 0.3676, 0.0476, 0.6813], ["Ge", 0.2676, 0.2576, 0.8297], ["Ge", 0.3008, 0.7683, 0.7816], ["O", 0.8355, 0.6452, 0.6857], ["O", 0.4981, 0.0074, 0.9662], ["O", 0.8089, 0.1616, 0.966], ["O", 0.0345, 0.159, 0.7534], ["O", 0.7582, 0.026, 0.7905], ["O", 0.0211, 0.0185, 0.9655], ["O", 0.5641, 0.8133, 0.822], ["Ge", 0.8692, 0.8219, 0.6788], ["O", 0.5768, 0.9577, 0.8824], ["O", 0.7023, 0.5531, 0.9255], ["Ge", 0.4164, 0.1172, 0.6094], ["O", 0.443, 0.3963, 0.8879], ["O", 0.8913, 0.463, 0.9191], ["Ge", 0.4251, 0.9133, 0.6688], ["O", 0.7066, 0.3097, 0.6732], ["O", 0.7782, 0.9311, 0.8661], ["O", 0.4768, 0.827, 0.7688], ["O", 0.5126, 0.5212, 0.9657], ["O", 0.8176, 0.7756, 0.6386], ["Al", 0.7503, 0.1816, 0.6574], ["Ge", 0.4263, 0.1323, 0.716], ["Ge", 0.3943, 0.7573, 0.8379], ["O", 0.4382, 0.6739, 0.8662], ["Al", 0.7112, 0.1697, 0.8008], ["O", 0.9044, 0.4474, 0.7161], ["O", 0.6736, 0.3255, 0.5859], ["Ge", 0.6275, 0.7967, 0.8849], ["Ge", 0.4014, 0.4361, 0.7227], ["O", 0.3311, 0.6613, 0.5903], ["O", 0.8271, 0.8623, 0.7163], ["Ge", 0.9327, 0.6188, 0.7129], ["O", 0.6968, 0.3838, 0.8772], ["O", 0.0353, 0.7067, 0.6352], ["O", 0.3363, 0.1826, 0.5871], ["Al", 0.4627, 0.5222, 0.8608], ["Ge", 0.4204, 0.6021, 0.613], ["O", 0.5359, 0.4697, 0.6604], ["O", 0.8282, 0.1704, 0.5852], ["O", 0.2722, 0.6633, 0.8115], ["O", 0.8703, 0.6632, 0.7427], ["O", 0.1904, 0.1673, 0.9177], ["O", 0.2974, 0.4802, 0.6358], ["O", 0.9842, 0.5233, 0.9676], ["Al", 0.7816, 0.9996, 0.7039], ["O", 0.7508, 0.8938, 0.6726], ["O", 0.1796, 0.8294, 0.5879], ["O", 0.4, 0.4402, 0.8307], ["O", 0.1124, 0.7375, 0.703], ["Ge", 0.3716, 0.0913, 0.7923], ["O", 0.1898, 0.8495, 0.9662], ["Al", 0.2045, 0.8136, 0.6224], ["O", 0.4844, 0.0221, 0.5899], ["Ge", 0.8688, 0.1448, 0.7622], ["Ge", 0.2675, 0.8041, 0.7228], ["O", 0.4137, 0.8328, 0.7009], ["O", 0.5509, 0.1463, 0.7881], ["O", 0.6502, 0.6293, 0.8702], ["O", 0.2092, 0.6883, 0.7513], ["O", 0.704, 0.7563, 0.7727], ["Ge", 0.6206, 0.8433, 0.7878], ["O", 0.3312, 0.1721, 0.9667], ["O", 0.978, 0.4926, 0.5882], ["O", 0.1503, 0.2497, 0.804], ["O", 0.5395, 0.229, 0.6321], ["O", 0.8401, 0.6783, 0.5875], ["O", 0.2638, 0.9021, 0.7921], ["O", 0.8139, 0.6523, 0.9668], ["O", 0.6828, 0.8229, 0.9669], ["O", 0.3417, 0.6987, 0.9658], ["O", 0.6064, 0.7381, 0.9171], ["O", 0.3848, 0.1052, 0.8834], ["O", 0.2485, 0.2264, 0.6566], ["Ge", 0.7203, 0.8704, 0.6293], ["O", 0.1707, 0.3212, 0.9655], ["Al", 0.8364, 0.5113, 0.9494], ["O", 0.3113, 0.1718, 0.768], ["O", 0.6905, 0.8538, 0.5913], ["Al", 0.3332, 0.8421, 0.9509], ["Al", 0.6591, 0.165, 0.9532], ["O", 0.5793, 0.5798, 0.7252], ["Ge", 0.1779, 0.1704, 0.9532], ["O", 0.2643, 0.0011, 0.6305], ["Al", 0.2212, 0.0573, 0.6624], ["Ge", 0.4026, 0.9509, 0.8869], ["Ge", 0.8783, 0.6742, 0.6212], ["Al", 0.6268, 0.3819, 0.6524], ["O", 0.3162, 0.978, 0.7353], ["O", 0.6035, 0.1996, 0.7237], ["O", 0.3356, 0.863, 0.8547], ["O", 0.3065, 0.4185, 0.753], ["Ge", 0.6467, 0.4956, 0.8934], ["O", 0.6848, 0.3379, 0.9664], ["O", 0.8225, 0.1688, 0.6892], ["O", 0.7539, 0.05, 0.736], ["O", 0.3791, 0.266, 0.7126], ["O", 0.9948, 0.0144, 0.5879], ["O", 0.495, 0.5224, 0.5906], ["Ge", 0.8229, 0.3777, 0.6074], ["Al", 0.6538, 0.6697, 0.9481], ["Ge", 0.2028, 0.2521, 0.77], ["O", 0.5418, 0.7374, 0.635], ["O", 0.866, 0.2898, 0.6312], ["Ge", 0.7804, 0.3154, 0.9005], ["O", 0.8657, 0.0549, 0.6317], ["O", 0.1936, 0.2072, 0.8626], ["Ge", 0.7389, 0.7139, 0.7401], ["O", 0.8554, 0.2817, 0.7784], ["O", 0.8614, 0.2327, 0.8821], ["O", 0.7702, 0.4871, 0.6283], ["O", 0.7025, 0.14, 0.8353], ["O", 0.3342, 0.8569, 0.9158], ["Al", 0.7634, 0.2852, 0.7057], ["O", 0.3216, 0.4684, 0.6945], ["Ge", 0.9638, 0.15, 0.6026], ["O", 0.1245, 0.3057, 0.5898], ["O", 0.0491, 0.9472, 0.6745], ["O", 0.3383, 0.1449, 0.8238], ["Ge", 0.2986, 0.2038, 0.8898]]}, "structure_after_r2scan": {"lattice_angstrom": [[9.228, 5.328, 0.0], [-9.228, 5.328, 0.0], [0.0, 0.0, 49.319]], "sites_fractional": [["Si", 0.9957, 0.497, 0.5548], ["Si", 0.1671, 0.8303, 0.5559], ["Si", 0.9982, 0.0015, 0.5561], ["Si", 0.1562, 0.3259, 0.5569], ["Si", 0.3313, 0.662, 0.5574], ["Si", 0.3338, 0.167, 0.5553], ["Si", 0.4972, 0.5001, 0.5567], ["Si", 0.6694, 0.8338, 0.5561], ["Si", 0.4955, 0.999, 0.5557], ["Si", 0.6664, 0.3316, 0.5532], ["Si", 0.8323, 0.6647, 0.5546], ["Si", 0.8269, 0.1643, 0.5516], ["C", 0.166, 0.6628, 0.5436], ["C", 0.3307, 0.9989, 0.5426], ["C", 0.1658, 0.1659, 0.5435], ["C", 0.3275, 0.4947, 0.5444], ["C", 0.4987, 0.8313, 0.5447], ["C", 0.4997, 0.3352, 0.5432], ["C", 0.6649, 0.6655, 0.5433], ["C", 0.832, 0.9987, 0.5421], ["C", 0.6607, 0.1626, 0.5412], ["C", 0.8325, 0.4998, 0.5417], ["C", 0.9999, 0.834, 0.544], ["C", 0.9968, 0.3318, 0.542], ["Si", 0.1669, 0.6656, 0.5049], ["Si", 0.3327, 0.9997, 0.5046], ["Si", 0.1666, 0.1666, 0.5049], ["Si", 0.3317, 0.4985, 0.5053], ["Si", 0.4996, 0.8328, 0.5053], ["Si", 0.4999, 0.3342, 0.5046], ["Si", 0.6661, 0.6663, 0.5048], ["Si", 0.833, 0.9991, 0.5041], ["Si", 0.6649, 0.1654, 0.5036], ["Si", 0.8333, 0.5002, 0.504], ["Si", 0.0004, 0.8341, 0.505], ["Si", 0.0004, 0.3338, 0.5041], ["C", 0.1667, 0.5, 0.4919], ["C", 0.3333, 0.8333, 0.4919], ["C", 0.1667, 1.0, 0.4919], ["C", 0.3333, 0.3333, 0.4919], ["C", 0.5, 0.6667, 0.4919], ["C", 0.5, 0.1667, 0.4919], ["C", 0.6667, 0.5, 0.4919], ["C", 0.8333, 0.8333, 0.4919], ["C", 0.6667, 1.0, 0.4919], ["C", 0.8333, 0.3333, 0.4919], ["C", 0.0, 0.6667, 0.4919], ["C", 0.0, 0.1667, 0.4919], ["Si", 0.1667, 0.5, 0.4535], ["Si", 0.3333, 0.8333, 0.4535], ["Si", 0.1667, 1.0, 0.4535], ["Si", 0.3333, 0.3333, 0.4535], ["Si", 0.5, 0.6667, 0.4535], ["Si", 0.5, 0.1667, 0.4535], ["Si", 0.6667, 0.5, 0.4535], ["Si", 0.8333, 0.8333, 0.4535], ["Si", 0.6667, 1.0, 0.4535], ["Si", 0.8333, 0.3333, 0.4535], ["Si", 0.0, 0.6667, 0.4535], ["Si", 0.0, 0.1667, 0.4535], ["C", 0.1667, 0.6667, 0.4408], ["C", 0.3333, 0.0, 0.4408], ["C", 0.1667, 0.1667, 0.4408], ["C", 0.3333, 0.5, 0.4408], ["C", 0.5, 0.8333, 0.4408], ["C", 0.5, 0.3333, 0.4408], ["C", 0.6667, 0.6667, 0.4408], ["C", 0.8333, 0.0, 0.4408], ["C", 0.6667, 0.1667, 0.4408], ["C", 0.8333, 0.5, 0.4408], ["C", 0.0, 0.8333, 0.4408], ["C", 0.0, 0.3333, 0.4408], ["Si", 0.1667, 0.6667, 0.4025], ["Si", 0.3333, 0.0, 0.4025], ["Si", 0.1667, 0.1667, 0.4025], ["Si", 0.3333, 0.5, 0.4025], ["Si", 0.5, 0.8333, 0.4025], ["Si", 0.5, 0.3333, 0.4025], ["Si", 0.6667, 0.6667, 0.4025], ["Si", 0.8333, 0.0, 0.4025], ["Si", 0.6667, 0.1667, 0.4025], ["Si", 0.8333, 0.5, 0.4025], ["Si", 0.0, 0.8333, 0.4025], ["Si", 0.0, 0.3333, 0.4025], ["C", 1.0, 0.5, 0.3898], ["C", 0.1667, 0.8333, 0.3898], ["C", 0.0, 0.0, 0.3898], ["C", 0.1667, 0.3333, 0.3898], ["C", 0.3333, 0.6667, 0.3898], ["C", 0.3333, 0.1667, 0.3898], ["C", 0.5, 0.5, 0.3898], ["C", 0.6667, 0.8333, 0.3898], ["C", 0.5, 1.0, 0.3898], ["C", 0.6667, 0.3333, 0.3898], ["C", 0.8333, 0.6667, 0.3898], ["C", 0.8333, 0.1667, 0.3898], ["Si", 1.0, 0.5, 0.3514], ["Si", 0.1667, 0.8333, 0.3514], ["Si", 0.0, 0.0, 0.3514], ["Si", 0.1667, 0.3333, 0.3514], ["Si", 0.3333, 0.6667, 0.3514], ["Si", 0.3333, 0.1667, 0.3514], ["Si", 0.5, 0.5, 0.3514], ["Si", 0.6667, 0.8333, 0.3514], ["Si", 0.5, 1.0, 0.3514], ["Si", 0.6667, 0.3333, 0.3514], ["Si", 0.8333, 0.6667, 0.3514], ["Si", 0.8333, 0.1667, 0.3514], ["C", 0.1667, 0.6667, 0.3387], ["C", 0.3333, 0.0, 0.3387], ["C", 0.1667, 0.1667, 0.3387], ["C", 0.3333, 0.5, 0.3387], ["C", 0.5, 0.8333, 0.3387], ["C", 0.5, 0.3333, 0.3387], ["C", 0.6667, 0.6667, 0.3387], ["C", 0.8333, 0.0, 0.3387], ["C", 0.6667, 0.1667, 0.3387], ["C", 0.8333, 0.5, 0.3387], ["C", 0.0, 0.8333, 0.3387], ["C", 0.0, 0.3333, 0.3387], ["H", 0.1667, 0.6667, 0.317], ["H", 0.3333, 0.0, 0.317], ["H", 0.1667, 0.1667, 0.317], ["H", 0.3333, 0.5, 0.317], ["H", 0.5, 0.8333, 0.317], ["H", 0.5, 0.3333, 0.317], ["H", 0.6667, 0.6667, 0.317], ["H", 0.8333, 0.0, 0.317], ["H", 0.6667, 0.1667, 0.317], ["H", 0.8333, 0.5, 0.317], ["H", 0.0, 0.8333, 0.317], ["H", 0.0, 0.3333, 0.317], ["Si", 0.0019, 0.5051, 0.0002], ["Si", 0.1701, 0.8333, 0.999], ["Si", 0.0032, 0.0012, 0.9995], ["Si", 0.169, 0.3336, 0.9993], ["Si", 0.3358, 0.6692, 0.9992], ["Si", 0.3371, 0.1674, 0.0009], ["Si", 0.5025, 0.5027, 0.9991], ["Si", 0.6717, 0.8318, 0.9995], ["Si", 0.5005, 0.9985, 0.0017], ["Si", 0.6705, 0.3355, 0.0012], ["Si", 0.8322, 0.6654, 0.001], ["Si", 0.8349, 0.1659, 0.9993], ["C", 0.1696, 0.6683, 0.013], ["C", 0.335, 0.0005, 0.0131], ["C", 0.1692, 0.1674, 0.013], ["C", 0.3343, 0.5008, 0.0116], ["C", 0.5043, 0.8341, 0.0126], ["C", 0.5028, 0.3349, 0.0123], ["C", 0.6677, 0.666, 0.0137], ["C", 0.8371, 0.0012, 0.0121], ["C", 0.6676, 0.1667, 0.0129], ["C", 0.8338, 0.5006, 0.0139], ["C", 0.002, 0.8334, 0.0115], ["C", 0.002, 0.3346, 0.0114], ["Si", 0.1672, 0.6669, 0.0508], ["Si", 0.3333, 0.9997, 0.0512], ["Si", 0.1668, 0.1667, 0.051], ["Si", 0.3332, 0.5003, 0.0504], ["Si", 0.5008, 0.8331, 0.0508], ["Si", 0.5006, 0.334, 0.0509], ["Si", 0.6665, 0.6663, 0.0512], ["Si", 0.8341, 0.0001, 0.0506], ["Si", 0.6667, 0.1665, 0.0512], ["Si", 0.833, 0.5001, 0.0514], ["Si", 0.0003, 0.8332, 0.0505], ["Si", 0.0006, 0.3336, 0.0504], ["C", 0.1667, 0.5, 0.0637], ["C", 0.3333, 0.8333, 0.0637], ["C", 0.1667, 1.0, 0.0637], ["C", 0.3333, 0.3333, 0.0637], ["C", 0.5, 0.6667, 0.0637], ["C", 0.5, 0.1667, 0.0637], ["C", 0.6667, 0.5, 0.0637], ["C", 0.8333, 0.8333, 0.0637], ["C", 0.6667, 1.0, 0.0637], ["C", 0.8333, 0.3333, 0.0637], ["C", 0.0, 0.6667, 0.0637], ["C", 0.0, 0.1667, 0.0637], ["Si", 0.1667, 0.5, 0.1021], ["Si", 0.3333, 0.8333, 0.1021], ["Si", 0.1667, 1.0, 0.1021], ["Si", 0.3333, 0.3333, 0.1021], ["Si", 0.5, 0.6667, 0.1021], ["Si", 0.5, 0.1667, 0.1021], ["Si", 0.6667, 0.5, 0.1021], ["Si", 0.8333, 0.8333, 0.1021], ["Si", 0.6667, 1.0, 0.1021], ["Si", 0.8333, 0.3333, 0.1021], ["Si", 0.0, 0.6667, 0.1021], ["Si", 0.0, 0.1667, 0.1021], ["C", 0.1667, 0.6667, 0.1149], ["C", 0.3333, 0.0, 0.1149], ["C", 0.1667, 0.1667, 0.1149], ["C", 0.3333, 0.5, 0.1149], ["C", 0.5, 0.8333, 0.1149], ["C", 0.5, 0.3333, 0.1149], ["C", 0.6667, 0.6667, 0.1149], ["C", 0.8333, 0.0, 0.1149], ["C", 0.6667, 0.1667, 0.1149], ["C", 0.8333, 0.5, 0.1149], ["C", 0.0, 0.8333, 0.1149], ["C", 0.0, 0.3333, 0.1149], ["Si", 0.1667, 0.6667, 0.1532], ["Si", 0.3333, 0.0, 0.1532], ["Si", 0.1667, 0.1667, 0.1532], ["Si", 0.3333, 0.5, 0.1532], ["Si", 0.5, 0.8333, 0.1532], ["Si", 0.5, 0.3333, 0.1532], ["Si", 0.6667, 0.6667, 0.1532], ["Si", 0.8333, 0.0, 0.1532], ["Si", 0.6667, 0.1667, 0.1532], ["Si", 0.8333, 0.5, 0.1532], ["Si", 0.0, 0.8333, 0.1532], ["Si", 0.0, 0.3333, 0.1532], ["C", 1.0, 0.5, 0.1658], ["C", 0.1667, 0.8333, 0.1658], ["C", 0.0, 0.0, 0.1658], ["C", 0.1667, 0.3333, 0.1658], ["C", 0.3333, 0.6667, 0.1658], ["C", 0.3333, 0.1667, 0.1658], ["C", 0.5, 0.5, 0.1658], ["C", 0.6667, 0.8333, 0.1658], ["C", 0.5, 1.0, 0.1658], ["C", 0.6667, 0.3333, 0.1658], ["C", 0.8333, 0.6667, 0.1658], ["C", 0.8333, 0.1667, 0.1658], ["Si", 1.0, 0.5, 0.2042], ["Si", 0.1667, 0.8333, 0.2042], ["Si", 0.0, 0.0, 0.2042], ["Si", 0.1667, 0.3333, 0.2042], ["Si", 0.3333, 0.6667, 0.2042], ["Si", 0.3333, 0.1667, 0.2042], ["Si", 0.5, 0.5, 0.2042], ["Si", 0.6667, 0.8333, 0.2042], ["Si", 0.5, 1.0, 0.2042], ["Si", 0.6667, 0.3333, 0.2042], ["Si", 0.8333, 0.6667, 0.2042], ["Si", 0.8333, 0.1667, 0.2042], ["C", 0.1667, 0.6667, 0.217], ["C", 0.3333, 0.0, 0.217], ["C", 0.1667, 0.1667, 0.217], ["C", 0.3333, 0.5, 0.217], ["C", 0.5, 0.8333, 0.217], ["C", 0.5, 0.3333, 0.217], ["C", 0.6667, 0.6667, 0.217], ["C", 0.8333, 0.0, 0.217], ["C", 0.6667, 0.1667, 0.217], ["C", 0.8333, 0.5, 0.217], ["C", 0.0, 0.8333, 0.217], ["C", 0.0, 0.3333, 0.217], ["H", 0.1667, 0.6667, 0.2387], ["H", 0.3333, 0.0, 0.2387], ["H", 0.1667, 0.1667, 0.2387], ["H", 0.3333, 0.5, 0.2387], ["H", 0.5, 0.8333, 0.2387], ["H", 0.5, 0.3333, 0.2387], ["H", 0.6667, 0.6667, 0.2387], ["H", 0.8333, 0.0, 0.2387], ["H", 0.6667, 0.1667, 0.2387], ["H", 0.8333, 0.5, 0.2387], ["H", 0.0, 0.8333, 0.2387], ["H", 0.0, 0.3333, 0.2387], ["Ge", 0.3752, 0.3881, 0.6628], ["O", 0.6067, 0.9772, 0.6557], ["Ge", 0.7798, 0.0659, 0.868], ["O", 0.6462, 0.1635, 0.9194], ["O", 0.325, 0.7689, 0.6437], ["O", 0.3818, 0.0199, 0.6804], ["Ge", 0.3104, 0.2378, 0.8307], ["Ge", 0.3384, 0.7547, 0.7818], ["O", 0.8474, 0.6205, 0.6856], ["O", 0.4992, 0.0023, 0.9669], ["O", 0.812, 0.1576, 0.9667], ["O", 0.0754, 0.1138, 0.7554], ["O", 0.7932, 0.001, 0.7873], ["O", 0.0232, 0.0151, 0.9657], ["O", 0.5966, 0.8208, 0.8231], ["Ge", 0.8953, 0.7924, 0.6729], ["O", 0.6022, 0.9475, 0.8834], ["O", 0.706, 0.5353, 0.9269], ["Ge", 0.4345, 0.11, 0.6088], ["O", 0.4569, 0.3796, 0.8889], ["O", 0.8982, 0.4536, 0.9205], ["Ge", 0.4353, 0.8827, 0.6687], ["O", 0.7354, 0.2739, 0.6732], ["O", 0.8077, 0.9155, 0.8711], ["O", 0.5096, 0.8004, 0.7686], ["O", 0.5139, 0.5134, 0.9665], ["O", 0.8328, 0.7569, 0.6364], ["Al", 0.7726, 0.1409, 0.6559], ["Ge", 0.442, 0.0974, 0.7151], ["Ge", 0.4238, 0.7545, 0.8387], ["O", 0.4631, 0.6644, 0.8661], ["Al", 0.773, 0.1534, 0.803], ["O", 0.8935, 0.4119, 0.7193], ["O", 0.6734, 0.3197, 0.5861], ["Ge", 0.647, 0.7784, 0.8865], ["Ge", 0.4301, 0.4094, 0.7229], ["O", 0.3327, 0.6532, 0.5914], ["O", 0.8095, 0.8611, 0.7321], ["Ge", 0.9339, 0.5851, 0.7136], ["O", 0.7126, 0.3667, 0.8778], ["O", 0.0484, 0.7009, 0.6353], ["O", 0.3469, 0.1763, 0.5885], ["Al", 0.4807, 0.5079, 0.8621], ["Ge", 0.4198, 0.5851, 0.6129], ["O", 0.5556, 0.4333, 0.6605], ["O", 0.8209, 0.1699, 0.5853], ["O", 0.3051, 0.6523, 0.8123], ["O", 0.896, 0.6561, 0.7429], ["O", 0.1976, 0.1593, 0.9178], ["O", 0.3132, 0.4613, 0.6374], ["O", 0.9872, 0.5214, 0.9684], ["Al", 0.8206, 0.9842, 0.7072], ["O", 0.7851, 0.8624, 0.6799], ["O", 0.1752, 0.8191, 0.5881], ["O", 0.4221, 0.4245, 0.8321], ["O", 0.1158, 0.6899, 0.7039], ["Ge", 0.4393, 0.0907, 0.7943], ["O", 0.194, 0.8448, 0.9664], ["Al", 0.2184, 0.8006, 0.6212], ["O", 0.4879, 0.0061, 0.5891], ["Ge", 0.9273, 0.1361, 0.7632], ["Ge", 0.2725, 0.7726, 0.7228], ["O", 0.4147, 0.7977, 0.7006], ["O", 0.6174, 0.1417, 0.7903], ["O", 0.6671, 0.6128, 0.872], ["O", 0.2338, 0.6716, 0.7532], ["O", 0.7067, 0.6986, 0.7795], ["Ge", 0.6503, 0.8195, 0.7892], ["O", 0.3333, 0.1693, 0.9671], ["O", 0.9756, 0.4854, 0.5883], ["O", 0.1922, 0.2109, 0.804], ["O", 0.5697, 0.2031, 0.6316], ["O", 0.8281, 0.6605, 0.5878], ["O", 0.3274, 0.9022, 0.794], ["O", 0.8153, 0.6474, 0.9673], ["O", 0.6841, 0.8169, 0.9673], ["O", 0.3429, 0.6914, 0.9666], ["O", 0.6105, 0.7199, 0.9183], ["O", 0.4047, 0.0936, 0.886], ["O", 0.2619, 0.2053, 0.6581], ["Ge", 0.7263, 0.8415, 0.6237], ["O", 0.1721, 0.3169, 0.9656], ["Al", 0.8377, 0.5036, 0.9505], ["O", 0.3785, 0.1656, 0.7689], ["O", 0.6833, 0.8392, 0.5892], ["Al", 0.3379, 0.8357, 0.9518], ["Al", 0.6608, 0.1578, 0.9545], ["O", 0.6083, 0.5424, 0.7286], ["Ge", 0.1805, 0.1666, 0.9536], ["O", 0.286, 0.9889, 0.63], ["Al", 0.2422, 0.0383, 0.662], ["Ge", 0.4291, 0.9431, 0.8885], ["Ge", 0.8913, 0.6452, 0.6187], ["Al", 0.6544, 0.3507, 0.654], ["O", 0.3159, 0.9472, 0.7338], ["O", 0.6133, 0.1364, 0.7209], ["O", 0.3634, 0.8563, 0.8559], ["O", 0.3292, 0.3844, 0.7528], ["Ge", 0.6609, 0.4757, 0.8947], ["O", 0.6864, 0.3314, 0.9668], ["O", 0.853, 0.1345, 0.6863], ["O", 0.8416, 0.1197, 0.7328], ["O", 0.4063, 0.2393, 0.7128], ["O", 0.9855, 0.0169, 0.5894], ["O", 0.4934, 0.5095, 0.5901], ["Ge", 0.8244, 0.344, 0.6054], ["Al", 0.6578, 0.6604, 0.95], ["Ge", 0.2472, 0.2188, 0.7703], ["O", 0.5571, 0.7111, 0.6347], ["O", 0.8968, 0.2701, 0.6295], ["Ge", 0.7949, 0.3018, 0.9025], ["O", 0.8456, 0.0263, 0.6318], ["O", 0.2172, 0.1771, 0.8616], ["Ge", 0.7524, 0.6907, 0.745], ["O", 0.9322, 0.2673, 0.7845], ["O", 0.885, 0.2195, 0.8871], ["O", 0.7944, 0.4615, 0.6294], ["O", 0.7692, 0.1288, 0.837], ["O", 0.3507, 0.844, 0.9165], ["Al", 0.79, 0.2365, 0.7073], ["O", 0.355, 0.4497, 0.6951], ["Ge", 0.9589, 0.1565, 0.605], ["O", 0.1211, 0.3051, 0.5904], ["O", 0.0744, 0.9198, 0.675], ["O", 0.4094, 0.1504, 0.8253], ["Ge", 0.3131, 0.1874, 0.8914]]}, "definitions": "The barrier for holes is the channel's valence edge less the insulator's, and that for electrons is the insulator's conduction edge less the channel's. By our own rule, the glass's valence edge passes over one filled level for every 20 anions, which in oxides usually puts it 0.2 to 0.7 eV under the highest, and with nitrogen can put it further. Its conduction edge passes over up to as many empty levels that are spread over fewer than ten atoms.", "run_times": ["r²SCAN and HSE06 on the channel's crystal (8 atoms): 8 s on 16 vCPUs (Intel Xeon).", "melt, quench and vibrations of the glass with PET-MAD, 6 runs (114 atoms): 1,152 to 2,386 s each on 4 vCPUs (AMD EPYC, Intel Xeon).", "r²SCAN relaxation of the glass in the DFT code, 6 runs (114 atoms): 178 to 1,010 s each on 16 vCPUs (Intel Xeon).", "levels of the glass in the DFT code, once with HSE06 and twice with dielectric-dependent PBE0, 6 runs (114 atoms): 486 to 1,150 s each on 16 vCPUs (AMD EPYC, Intel Xeon).", "melt and quench of the insulator on the channel with PET-MAD, 10 runs (294 atoms): 722 to 1,691 s each on 16 vCPUs (AMD EPYC, Intel Xeon).", "r²SCAN relaxation of the stack in the DFT code, 10 runs (390 atoms): 276 to 544 s each on 16 vCPUs (Intel Xeon)."]}